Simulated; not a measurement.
{"formula": "GaAlTeS", "space_group": "P3m1", "property": "second-order optical susceptibility", "method": {"name": "r²SCAN perturbation theory to third order, for the electrons at low frequency with the ions held, on the structure from r²SCAN+rVV10", "program": "The DFT code, with our own scripts for the figures over directions", "known_error": "In our tests on CdTe, ZnGeP₂, GaAs and ZnO, whose gaps in r²SCAN are under 1.5 eV, the largest entries were 1.2, 1.2, 1.35 and 3.2 times those measured with infrared light (ZnO's by Zu et al., arXiv:2304.14532), and a smaller entry was far rougher."}, "notes": ["The response has local fields but no excitons, and keeps r²SCAN's own gap, which is about 1.3 eV on its k-mesh, though a mesh can miss the band edges.", "d is half of χ⁽²⁾, in Voigt's notation with x along a and z along c. Symmetry, and Kleinman's at low frequency, gives the entries that aren't listed, and all change sign in the inverted crystal.", "A powder's d is Kurtz and Perry's root mean square over orientations, which ignores phase matching. The largest d is a size, without its sign.", "The values leave out spin–orbit coupling.", "The remaining notes are on the crystal's structure and ground state.", "The gap in r²SCAN+rVV10 is typically 20 to 30% too narrow, by our tests.", "With spin–orbit coupling a gap in r²SCAN+rVV10 is usually too narrow, so it needn't be nearer the real one than the gap without."], "values": {"powder_d_pm_per_V": 19.4, "largest_d_with_pump_and_harmonic_polarised_alike_pm_per_V": 29.7, "light_polarised_for_that_d": "at θ = 70° from z and φ = 30° from x", "d_pm_per_V": {"d22": 22.2, "d31": -12.7, "d33": 6.56}, "refractive_indices_for_light_polarised": {"across c": 2.75, "along c": 2.311}, "miller_ratio_pm_per_V": 0.098}, "structure": {"cell": {"a": 3.842, "c": 8.163}, "sites": [["Ga", "1a", 0, 0, 0], ["Al", "1a", 0, 0, 0.3016], ["Te", "1b", "1/3", "2/3", 0.8325], ["S", "1c", "2/3", "1/3", 0.4104]], "relaxed_in": "r²SCAN+rVV10", "starting_structure": "a calculated one from the Alexandria database"}, "ground_state": {"method": "r²SCAN+rVV10", "program": "dft", "energy_above_hull_meV_per_atom": 107, "magnetic_order": "none"}, "notes_on_the_results": {"notes": ["Miller's ratio is the powder's d over the cube of the mean linear susceptibility. The run bounds its own numerical error at 0.05 pm/V in an entry of d."]}, "run_times": {"this_property": ["r²SCAN DFPT Raman tensors and χ⁽²⁾ with their ground state (4 atoms, 108 k-points, 605-point k-mesh for the density and further k-points of its own for the field's response): 2.0 min on 16 vCPUs (Intel Xeon)."]}}